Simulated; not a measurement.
{"formula": "V2SiO4", "space_group": "Fd-3m", "property": "band gap and magnetic moments under pressure", "method": {"name": "r²SCAN+U (U = 1 eV on V), from cells of slightly less and more volume with the shape and atoms relaxed, at 0 K", "program": "dft", "known_error": "In our tests of r²SCAN on nine mostly stiff crystals without moments, the gap's dE/d ln V was on average 1.0 eV from the measured one and its dE/dP 7 meV per GPa, though a soft crystal's error per GPa can be many times that, and those tests say nothing of a magnet's slopes."}, "notes": ["The remaining notes are on the crystal's structure and ground state.", "In our tests on oxides, the gap in r²SCAN with a U missed measured ones by 0.5 eV on average, and was about as often too wide as too narrow.", "r²SCAN+U can choose the wrong magnetic order, or give one to a crystal that really has none."], "caution": "The crystal's structure or ground state is in some doubt; see the notes after the results.", "values": {"gap_slope_with_pressure_meV_per_GPa": -10.9, "gap_slope_with_log_volume_eV": 2.23, "least_direct_gap_slope_with_log_volume_eV": 2.23, "log_moment_slope_with_log_volume": 0.28, "hydrostatic_bulk_modulus_GPa": 204}, "structure": {"origin_choice": 2, "cell": {"a": 8.24}, "sites": [["V", "16c", 0, 0, 0], ["Si", "8b", 0.375, 0.375, 0.375], ["O", "32e", 0.2596, 0.2596, 0.2596]], "relaxed_in": "r²SCAN+U (U = 1 eV on V)", "starting_structure": "a calculated one from the Materials Project"}, "ground_state": {"method": "r²SCAN+U", "program": "dft", "energy_above_hull_meV_per_atom": 0, "band_gap_eV": 2.41, "magnetic_order": "antiferromagnetic"}, "notes_on_the_results": {"notes": ["With 2% less and more volume (steps of 0.02 in ln V), and the shape and atoms relaxed, in the same magnetic order, the pressure changes by +4.27 and −3.91 GPa, which is a bulk modulus of 204 GPa.", "The r²SCAN+U gap changes by −46 meV when squeezed and by +43 meV when stretched, so dE/d ln V is 2.23 eV and dE/dP is −10.9 meV per GPa.", "The gap stays direct, so the least direct gap has nearly the same slope.", "The integral of the spin density's size, which is 0.79 μB per atom, changes by −0.57% when squeezed and by +0.54% when stretched, so d ln m/d ln V is 0.28.", "The remaining notes are on the crystal's structure and ground state.", "The crystal's relaxation began in space group Imma with 14 atoms in the primitive cell, and ended within 0.03 Å of the higher symmetry of space group Fd-3m.", "In its magnetic order, a distortion shifts atoms by up to 0.04 Å, which is averaged out in the structure that is given."]}, "run_times": {"this_property": ["r²SCAN+U relaxation in a fixed cell, 6 runs (28 atoms, 150 k-points, spin-polarised): from 27 s (1 step) to 56 s (4 steps) on 16 vCPUs (AMD EPYC), summing to 4.3 min.", "r²SCAN+U single point with band energies, 3 runs (28 atoms, 150 k-points, spin-polarised): from 20 s (bands at 16 k-points) to 36 s (bands at 48 k-points) on 16 vCPUs (AMD EPYC), summing to 91 s.", "Together these used 93 vCPU-minutes."]}}